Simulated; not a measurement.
{"formula": "Rb3Mn2Cl2F5", "space_group": "I4/mmm", "property": "effective masses", "method": {"name": "r²SCAN+U without spin–orbit coupling or phonons, as the bare bands' conductivity masses, averaged over each edge's carriers at 300 K", "program": "The DFT code and BoltzTraP2 26.3.1"}, "notes": ["A carrier's mass is the harmonic mean over directions.", "The distance to the next band is the least at one k-point, among the states within 0.1 eV of the edge.", "The masses are averaged over magnetic domains.", "The moments are held in their order, which a real crystal may have lost at 300 K. Another order, even of nearly the same energy, can halve or double a heavy mass.", "These masses can depend strongly on the U, and with the same U two codes differed by a quarter in one of our tests. Real carriers in such a crystal may hop as small polarons, which are left out.", "The remaining notes are on the crystal's structure and ground state.", "In our tests on five chlorides and bromides, the gap in r²SCAN with a U was up to 1.5 eV too narrow. We have tested no fluoride, whose gap may be several eV too narrow.", "r²SCAN+U can choose the wrong magnetic order, or give one to a crystal that really has none."], "caution": "Some of these results are doubtful; see the notes after them.", "structure": {"cell": {"a": 4.378, "c": 24.155}, "sites": [["Rb", "2a", 0, 0, 0], ["Rb", "4e", 0, 0, 0.1691], ["Mn", "4e", 0, 0, 0.4137], ["Cl", "4e", 0, 0, 0.3091], ["F", "2b", 0, 0, 0.5], ["F", "8g", 0, 0.5, 0.0843]], "relaxed_in": "r²SCAN+U (U = 1.7 eV on Mn)", "starting_structure": "a calculated one from the Alexandria database"}, "values": {"electron_mass_mₑ": 0.48, "electron_masses_by_direction_mₑ": {"in the ab plane": 0.51, "along c": 0.44}, "electron_density_of_states_mass_mₑ": 0.48, "effective_density_of_conduction_states_at_300_K_per_cm3": 8.3e+18, "distance_to_the_next_conduction_band_of_its_spin_eV": 0.72, "hole_mass_mₑ": 15, "hole_masses_by_direction_mₑ": {"in the ab plane": 20, "along c": 9.7}, "hole_density_of_states_mass_mₑ": 14, "effective_density_of_valence_states_at_300_K_per_cm3": 1.3e+21, "distance_to_the_next_valence_band_of_its_spin_eV": 0.0}, "ground_state": {"method": "r²SCAN+U", "program": "dft", "energy_above_hull_meV_per_atom": 16, "magnetic_order": "antiferromagnetic"}, "notes_on_the_results": {"notes": ["The magnetic cell is twice as large as the crystal's primitive cell. That folds the bands, so the next band can be the same one, brought from another wavevector."], "on_the_method": {"known_error": "We have no test on magnets or on bands as narrow as its holes', whose masses depend strongly on the functional and the U, and whose real carriers often hop as small polarons."}}, "run_times": {"this_property": ["r²SCAN+U single point with band energies, 6 runs (24 atoms, 100 k-points, spin-polarised): from 10 s (bands at 1 k-point) to 80 s (bands at 117 k-points) on 16 vCPUs, summing to 3.9 min.", "BoltzTraP2, band interpolation and Boltzmann transport (24 atoms, 10 bands, 290 irreducible k-points): 6 s on 4 vCPUs (AMD EPYC).", "Together these used 63 vCPU-minutes."]}}